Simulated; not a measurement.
{"formula": "BiSbS3", "space_group": "Pnma", "property": "infrared spectrum", "method": {"name": "r²SCAN+rVV10, from the harmonic vibrations at Γ and the Born charges, with the response to a field in r²SCAN", "program": "dft", "known_error": "In our tests of r²SCAN on 200 measured infrared and Raman lines of 41 crystals, half of the frequencies were within 1.6% and nine in ten within 7%, soft ones worst, but no intensity was compared with a measurement."}, "notes": ["By symmetry, the optical modes are 10Ag + 5B1g + 10B2g + 5B3g, seen in Raman spectra alone; 9B1u + 4B2u + 9B3u, seen in infrared spectra alone; and 5Au, seen in neither.", "Only a few kinds of bond are examined in naming a mode's motion, so it may also stretch others.", "The lines are at their harmonic, transverse frequencies. Stability away from Γ wasn't calculated. Intensities are areas, averaged over directions and for a mole of the formula as it's written. A relative one has the largest as 100, and is null where symmetry forbids the line. Brackets give the direction of the field that is absorbed. Only the main shares of the kinetic energy are given.", "The values leave out spin–orbit coupling.", "The remaining notes are on the crystal's structure and ground state.", "Without spin–orbit coupling, the gap in r²SCAN+rVV10 of a compound of Pb, Bi or Po can be far wider than the real one, as it is in PbTe and Bi₂Te₃.", "With spin–orbit coupling a gap in r²SCAN+rVV10 is usually too narrow, so it needn't be nearer the real one than the gap without."], "values": {"infrared_active_lines": 22, "strongest_line_cm-1": 100, "its_intensity_km_per_mol": 1497, "total_intensity_km_per_mol": 4012, "highest_polar_longitudinal_frequency_cm-1": 332, "lines": [{"frequency_cm-1": 22, "symmetry": "Au", "relative_intensity": null, "raman_active": false, "kinetic_energy": "Sb 52%, Bi 34%"}, {"frequency_cm-1": 28, "symmetry": "B1g", "relative_intensity": null, "raman_active": true, "kinetic_energy": "Sb 97%"}, {"frequency_cm-1": 28, "symmetry": "B3u (∥ a)", "relative_intensity": 0, "raman_active": false, "kinetic_energy": "Bi 67%, Sb 24%"}, {"frequency_cm-1": 31, "symmetry": "B3g", "relative_intensity": null, "raman_active": true, "kinetic_energy": "Sb 97%"}, {"frequency_cm-1": 42, "symmetry": "B2g", "relative_intensity": null, "raman_active": true, "kinetic_energy": "Bi 60%, Sb 32%"}, {"frequency_cm-1": 44, "symmetry": "B2u (∥ b)", "relative_intensity": 15, "raman_active": false, "kinetic_energy": "Sb 67%, Bi 28%"}, {"frequency_cm-1": 45, "symmetry": "Ag", "relative_intensity": null, "raman_active": true, "kinetic_energy": "Bi 83%"}, {"frequency_cm-1": 45, "symmetry": "Au", "relative_intensity": null, "raman_active": false, "kinetic_energy": "Bi 53%, Sb 42%"}, {"frequency_cm-1": 50, "symmetry": "B1u (∥ c)", "relative_intensity": 8, "raman_active": false, "kinetic_energy": "Bi 60%, Sb 27%"}, {"frequency_cm-1": 53, "symmetry": "B1g", "relative_intensity": null, "raman_active": true, "kinetic_energy": "Bi 94%"}, {"frequency_cm-1": 53, "symmetry": "B3g", "relative_intensity": null, "raman_active": true, "kinetic_energy": "Bi 94%"}, {"frequency_cm-1": 55, "symmetry": "B1u (∥ c)", "relative_intensity": 3, "raman_active": false, "kinetic_energy": "Sb 52%, Bi 24%, S 24%"}, {"frequency_cm-1": 67, "symmetry": "B3u (∥ a)", "relative_intensity": 0, "raman_active": false, "kinetic_energy": "Sb 46%, Bi 39%"}, {"frequency_cm-1": 68, "symmetry": "Ag", "relative_intensity": null, "raman_active": true, "kinetic_energy": "Sb 46%, Bi 41%"}, {"frequency_cm-1": 72, "symmetry": "B1u (∥ c)", "relative_intensity": 38, "raman_active": false, "kinetic_energy": "Bi 46%, S 38%, Sb 16%"}, {"frequency_cm-1": 73, "symmetry": "B3u (∥ a)", "relative_intensity": 0, "raman_active": false, "kinetic_energy": "S 44%, Sb 32%, Bi 24%"}, {"frequency_cm-1": 89, "symmetry": "B2g", "relative_intensity": null, "raman_active": true, "kinetic_energy": "Bi 53%, Sb 33%"}, {"frequency_cm-1": 94, "symmetry": "Ag", "relative_intensity": null, "raman_active": true, "kinetic_energy": "Sb 54%, Bi 35%"}, {"frequency_cm-1": 100, "symmetry": "B2u (∥ b)", "relative_intensity": 100, "raman_active": false, "kinetic_energy": "S 80%, Bi 17%", "motion": "stretches Sb–S"}, {"frequency_cm-1": 103, "symmetry": "B2g", "relative_intensity": null, "raman_active": true, "kinetic_energy": "Bi 71%, Sb 22%"}, {"frequency_cm-1": 111, "symmetry": "B2g", "relative_intensity": null, "raman_active": true, "kinetic_energy": "Sb 79%, S 19%"}, {"frequency_cm-1": 111, "symmetry": "Au", "relative_intensity": null, "raman_active": false, "kinetic_energy": "S 87%", "motion": "stretches Sb–S"}, {"frequency_cm-1": 115, "symmetry": "Ag", "relative_intensity": null, "raman_active": true, "kinetic_energy": "Sb 54%, Bi 28%, S 18%"}, {"frequency_cm-1": 135, "symmetry": "B1u (∥ c)", "relative_intensity": 38, "raman_active": false, "kinetic_energy": "S 63%, Sb 35%"}, {"frequency_cm-1": 142, "symmetry": "B3u (∥ a)", "relative_intensity": 0, "raman_active": false, "kinetic_energy": "S 73%, Sb 25%"}, {"frequency_cm-1": 178, "symmetry": "Ag", "relative_intensity": null, "raman_active": true, "kinetic_energy": "S 95%", "motion": "stretches Sb–S"}, {"frequency_cm-1": 179, "symmetry": "B1g", "relative_intensity": null, "raman_active": true, "kinetic_energy": "S 100%", "motion": "stretches Sb–S"}, {"frequency_cm-1": 179, "symmetry": "B2g", "relative_intensity": null, "raman_active": true, "kinetic_energy": "S 96%", "motion": "stretches Sb–S"}, {"frequency_cm-1": 185, "symmetry": "B3g", "relative_intensity": null, "raman_active": true, "kinetic_energy": "S 100%", "motion": "stretches Sb–S"}, {"frequency_cm-1": 189, "symmetry": "Ag", "relative_intensity": null, "raman_active": true, "kinetic_energy": "S 95%"}, {"frequency_cm-1": 195, "symmetry": "B2g", "relative_intensity": null, "raman_active": true, "kinetic_energy": "S 95%"}, {"frequency_cm-1": 197, "symmetry": "B3g", "relative_intensity": null, "raman_active": true, "kinetic_energy": "S 95%", "motion": "stretches Sb–S"}, {"frequency_cm-1": 200, "symmetry": "B3u (∥ a)", "relative_intensity": 14, "raman_active": false, "kinetic_energy": "S 84%", "motion": "stretches Sb–S"}, {"frequency_cm-1": 201, "symmetry": "B1g", "relative_intensity": null, "raman_active": true, "kinetic_energy": "S 95%", "motion": "stretches Sb–S"}, {"frequency_cm-1": 206, "symmetry": "Au", "relative_intensity": null, "raman_active": false, "kinetic_energy": "S 99%", "motion": "stretches Sb–S"}, {"frequency_cm-1": 206, "symmetry": "B1u (∥ c)", "relative_intensity": 11, "raman_active": false, "kinetic_energy": "S 86%", "motion": "stretches Sb–S"}, {"frequency_cm-1": 207, "symmetry": "B2u (∥ b)", "relative_intensity": 0, "raman_active": false, "kinetic_energy": "S 99%", "motion": "stretches Sb–S"}, {"frequency_cm-1": 220, "symmetry": "Au", "relative_intensity": null, "raman_active": false, "kinetic_energy": "S 94%"}, {"frequency_cm-1": 222, "symmetry": "B2u (∥ b)", "relative_intensity": 12, "raman_active": false, "kinetic_energy": "S 94%"}, {"frequency_cm-1": 226, "symmetry": "B1u (∥ c)", "relative_intensity": 3, "raman_active": false, "kinetic_energy": "S 91%"}, {"frequency_cm-1": 229, "symmetry": "B3u (∥ a)", "relative_intensity": 7, "raman_active": false, "kinetic_energy": "S 94%"}, {"frequency_cm-1": 234, "symmetry": "B1g", "relative_intensity": null, "raman_active": true, "kinetic_energy": "S 97%"}, {"frequency_cm-1": 236, "symmetry": "B3g", "relative_intensity": null, "raman_active": true, "kinetic_energy": "S 96%"}, {"frequency_cm-1": 243, "symmetry": "Ag", "relative_intensity": null, "raman_active": true, "kinetic_energy": "S 94%"}, {"frequency_cm-1": 252, "symmetry": "B2g", "relative_intensity": null, "raman_active": true, "kinetic_energy": "S 90%", "motion": "stretches Sb–S"}, {"frequency_cm-1": 252, "symmetry": "B1u (∥ c)", "relative_intensity": 7, "raman_active": false, "kinetic_energy": "S 87%", "motion": "stretches Sb–S"}, {"frequency_cm-1": 253, "symmetry": "B3u (∥ a)", "relative_intensity": 3, "raman_active": false, "kinetic_energy": "S 90%", "motion": "stretches Sb–S"}, {"frequency_cm-1": 261, "symmetry": "Ag", "relative_intensity": null, "raman_active": true, "kinetic_energy": "S 88%"}, {"frequency_cm-1": 267, "symmetry": "B2g", "relative_intensity": null, "raman_active": true, "kinetic_energy": "S 94%"}, {"frequency_cm-1": 274, "symmetry": "Ag", "relative_intensity": null, "raman_active": true, "kinetic_energy": "S 94%", "motion": "stretches Sb–S"}, {"frequency_cm-1": 289, "symmetry": "B2g", "relative_intensity": null, "raman_active": true, "kinetic_energy": "S 91%"}, {"frequency_cm-1": 291, "symmetry": "B1u (∥ c)", "relative_intensity": 0, "raman_active": false, "kinetic_energy": "S 93%"}, {"frequency_cm-1": 292, "symmetry": "B3u (∥ a)", "relative_intensity": 0, "raman_active": false, "kinetic_energy": "S 89%"}, {"frequency_cm-1": 308, "symmetry": "Ag", "relative_intensity": null, "raman_active": true, "kinetic_energy": "S 87%", "motion": "stretches Sb–S"}, {"frequency_cm-1": 311, "symmetry": "B2g", "relative_intensity": null, "raman_active": true, "kinetic_energy": "S 85%", "motion": "stretches Sb–S"}, {"frequency_cm-1": 322, "symmetry": "B3u (∥ a)", "relative_intensity": 7, "raman_active": false, "kinetic_energy": "S 81%, Sb 19%", "motion": "stretches Sb–S"}, {"frequency_cm-1": 327, "symmetry": "B1u (∥ c)", "relative_intensity": 0, "raman_active": false, "kinetic_energy": "S 82%", "motion": "stretches Sb–S"}]}, "structure": {"cell": {"a": 11.317, "b": 3.932, "c": 11.14}, "sites": [["Bi", "4c", 0.0083, 0.25, 0.1695], ["Sb", "4c", 0.3481, 0.25, 0.9595], ["S", "4c", 0.0501, 0.25, 0.624], ["S", "4c", 0.2069, 0.25, 0.3097], ["S", "4c", 0.3775, 0.25, 0.56]], "relaxed_in": "r²SCAN+rVV10", "starting_structure": "a calculated one from the Materials Project"}, "ground_state": {"method": "r²SCAN+rVV10", "program": "dft", "energy_above_hull_meV_per_atom": 2, "magnetic_order": "none"}, "notes_on_the_results": {"notes": ["The Born charges, as means over directions and each element's atoms, are 5.09 for Bi, 4.44 for Sb and −3.17 for S. A line's dipole needn't follow from the mean Born charges, since their principal values run from 2.93 to 7.24 for Bi, from 2.67 to 6.72 for Sb and from −4.07 to −1.62 for S."]}, "run_times": {"this_property": ["r²SCAN+rVV10 finite-difference Γ-point phonons with their ground state, 2 runs (20 atoms): 10 s (48 k-points) and 22 s (216 k-points) on one H100 GPU.", "r²SCAN DFPT permittivity and Born charges with their ground state (20 atoms, 48 k-points, further k-points of its own for the field's response): 5.0 min on 4 vCPUs (Intel Xeon Platinum 8259CL).", "Together these used 20 vCPU-minutes and 32 s of an H100."]}}